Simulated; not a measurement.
{"formula": "Sc2Co3Si", "space_group": "P6_3/mmc", "property": "altermagnetism and spin splitting", "method": {"name": "r²SCAN", "program": "dft", "known_error": "Its classing of a given order agreed with a second analysis for all 137 antiferromagnets in our tests, so it is as sure as the calculated order and structure."}, "notes": ["The remaining notes are on the crystal's structure and ground state.", "r²SCAN puts the magnetic metals Cr, Fe and Co too low in energy beside many of their compounds, so one that has been made can seem unstable, most of all where that element is among its competing phases.", "r²SCAN can give a metal moments that are too large, or that the real one lacks, and can choose the wrong order."], "structure": {"cell": {"a": 4.911, "c": 7.949}, "sites": [["Sc", "4f", "1/3", "2/3", 0.0668], ["Co", "6h", 0.8282, 0.6564, 0.25], ["Si", "2a", 0, 0, 0]], "relaxed_in": "r²SCAN", "starting_structure": "a calculated one from the Materials Project"}, "values": {"is_altermagnet": false, "largest_spin_moment_within_a_sphere_μB": 1.44, "best_other_order_less_best_altermagnet_meV_per_magnetic_atom": -137}, "ground_state": {"method": "r²SCAN", "program": "dft", "energy_above_hull_meV_per_atom": 15, "magnetic_order": "antiferromagnetic"}, "notes_on_the_results": {"notes": ["In the calculated order, spins are parallel out to 2.53 Å, and opposed in all of the Co–Co pairs at 4.23 Å and in none at 4.25 Å. The real crystal's pattern can be another.", "It isn't an altermagnet, since an inversion takes one spin's atoms to the other's, which makes the two spins' bands the same at every k-point. Of the orders that were searched, the best altermagnet lies 137 meV per Co higher. That compares the best order of each sort on the structure and k-points of the search's rougher runs, and so leaves out what each gains by relaxing."]}}